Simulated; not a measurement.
{"formula": "TlTcHBr6", "space_group": "P1", "property": "altermagnetism and spin splitting", "method": {"name": "r²SCAN+rVV10", "program": "dft", "known_error": "Its classing of a given order agreed with a second analysis for all 137 antiferromagnets in our tests, so it is as sure as the calculated order and structure."}, "notes": ["In the calculated order, spins are opposed in all of the Tc–Tc pairs at 6.48 Å and in none at 7.11 Å. The real crystal's pattern can be another.", "The values leave out spin–orbit coupling.", "The remaining notes are on the crystal's structure and ground state.", "Without a U, the gap in r²SCAN+rVV10 of a compound with moments on an open d shell can be several times too narrow.", "r²SCAN+rVV10 can choose the wrong magnetic order, or give one to a crystal that really has none."], "caution": "The crystal's structure or ground state is in some doubt; see the notes after the results.", "values": {"is_altermagnet": false, "largest_spin_moment_within_a_sphere_μB": 2.11}, "structure": {"cell": {"a": 6.481, "b": 7.111, "c": 7.404, "alpha": 60.73, "beta": 78.55, "gamma": 63.76}, "sites": [["Tl", "1a", 0, 0, 0], ["Tc", "1a", 0.1886, 0.215, 0.3736], ["H", "1a", 0.6971, 0.1975, 0.3914], ["Br", "1a", 0.4169, 0.8952, 0.6993], ["Br", "1a", 0.4272, 0.4437, 0.2978], ["Br", "1a", 0.4526, 1.002, 0.1754], ["Br", "1a", 0.9077, 0.4376, 0.5564], ["Br", "1a", 0.9424, 0.9735, 0.4783], ["Br", "1a", 0.9561, 0.5153, 0.0457]], "relaxed_in": "r²SCAN+rVV10", "starting_structure": "a calculated one from the Alexandria database"}, "ground_state": {"method": "r²SCAN+rVV10", "program": "dft", "energy_above_hull_meV_per_atom": 52, "magnetic_order": "antiferromagnetic"}, "notes_on_the_results": {"notes": ["It isn't an altermagnet, since a translation takes one spin's atoms to the other's, which makes the two spins' bands the same at every k-point. None of the orders that were searched is one.", "The remaining notes are on the crystal's structure and ground state.", "The crystal's relaxation moved far from the starting structure.", "The crystal's strongest bonds, judged by their lengths, formed layers before its relaxation, and now form a three-dimensional network."]}}